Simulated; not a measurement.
{"formula": "NpO2(SO4)", "space_group": "P2_1/c", "property": "band gap", "method": {"name": "HSE06, without phonons or spin–orbit coupling", "program": "dft", "known_error": "We have no test on such magnets, and in our tests on four magnetic dioxides of actinides HSE06 missed the measured gap by 0.3 eV on average."}, "notes": ["The least direct gap is taken within one spin.", "Spin–orbit coupling, which is left out, splits a partly filled f shell, and may change this gap markedly.", "Coordinates of k are in the reciprocal axes of the conventional cell.", "The remaining notes are on the crystal's structure and ground state.", "A partly filled 5f shell has several states in r²SCAN, and a calculation can end in one that is up to 0.1 eV per atom above the lowest, with another gap and another ranking of the magnetic orders.", "The ground state's moments on neptunium are the spins alone, without the orbital moments that spin–orbit coupling brings. The real moments on neptunium, and their order, may be quite different, or they may vanish.", "r²SCAN puts the filled 5f levels of neptunium too high and the empty ones too low, so the real gap may be much wider than r²SCAN's, as it was by 1.5 to 2 eV in our tests of three dioxides.", "r²SCAN can choose the wrong magnetic order, or give one to a crystal that really has none."], "caution": "The crystal's structure or ground state is in some doubt; see the notes after the results.", "values": {"band_gap_eV": 3.4, "gap_type": "indirect, but nearly direct", "valence_top_at": "zone-boundary point k = (0, 0.5, 0)", "conduction_bottom_at": "Γ", "least_direct_gap_eV": 3.42, "least_direct_gap_at": "zone-boundary point k = (0, 0.5, 0)", "band_gap_with_spin_orbit_eV": null, "sizes_of_the_largest_moments_within_atomic_spheres_μB": {"Np": 0.78}}, "structure": {"cell": {"a": 6.753, "b": 5.831, "c": 12.816, "beta": 102.67}, "sites": [["Np", "4e", 0.1854, 0.2334, 0.3371], ["S", "4e", 0.2792, 0.5404, 0.1044], ["O", "4e", 0.1048, 0.5321, 0.7736], ["O", "4e", 0.1097, 0.7053, 0.0951], ["O", "4e", 0.2577, 0.4947, 0.3983], ["O", "4e", 0.2472, 0.1577, 0.6703], ["O", "4e", 0.2884, 0.0413, 0.4968], ["O", "4e", 0.4703, 0.6562, 0.1529]], "relaxed_in": "r²SCAN", "starting_structure": "a guess, made by putting other elements into another crystal's structure, and relaxing or resizing it with learned potentials"}, "ground_state": {"method": "r²SCAN", "program": "dft", "energy_above_hull_meV_per_atom": 0, "band_gap_eV": 1.11, "band_gap_with_spin_orbit_eV": 0.75, "magnetic_order": "ferromagnetic", "kind_of_order_is_decided_in_this_method": false}, "notes_on_the_results": {"notes": ["Both edges belong to the majority spin.", "HSE06 with spin–orbit coupling isn't set up here for magnets. The change that the coupling makes in r²SCAN would leave a gap of 3.04 eV, but what it does to this partly filled shell there needn't hold in HSE06.", "The remaining notes are on the crystal's structure and ground state.", "The magnetic order is undecided, since the lowest states are too close to rank with confidence."]}, "run_times": {"this_property": ["HSE06 single point with band energies, 2 runs (32 atoms, 18 k-points, bands at 11 k-points, spin-polarised): 23 to 24 min each on 16 vCPUs (Intel Xeon).", "PBEsol+U single point, 2 runs (32 atoms, 9 k-points, spin-polarised): 30 to 54 s each on 4 vCPUs (Intel Xeon).", "PBEsol+U search for the lowest filling of the orbitals (32 atoms, 9 k-points, spin-polarised, light settings): 3.4 min on 4 vCPUs (Intel Xeon).", "Together these used 13 vCPU-hours."]}}